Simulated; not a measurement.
{"formula": "LaAg5Se4", "space_group": "Immm", "property": "optical response and colour of a metal", "method": {"name": "r²SCAN", "program": "dft", "known_error": "In our tests on 21 metals, its reflectance near 633 nm missed the measured one by 4 percentage points in the median, but by 19 to 28 in copper, TiN and AuAl₂, and in an earlier test by 38 in VN."}, "notes": ["The spectrum is that of independent particles, without local fields or spin–orbit coupling. The free electrons' damping isn't calculated, but taken as 0.1 eV. The transitions between bands are smeared by 0.1 eV, and their lifetimes, which would smooth peaks and dips, are left out.", "A reflectance is a flat surface's at normal incidence, and the colour is that of its mirror reflection in daylight. They and ε are means over polarisations. The film is free-standing and has that mean ε, and the sunlight is AM1.5G. The sphere is far smaller than the wavelength, and a value for a range is a mean over photon energy.", "r²SCAN puts the filled d bands of Ag too high, so any transitions from them begin too low, in a true metal by some tenths of an eV. r²SCAN misplaces the f levels of La, so the transitions from or to them are unreliable.", "The remaining notes are on the crystal's structure and ground state.", "r²SCAN puts Cu's and Ag's filled d levels too high, so such a compound's gap is typically 0.6 to 1.1 eV too narrow, and can close."], "caution": "Some of these results are doubtful; see the notes after them.", "structure": {"cell": {"a": 4.337, "b": 7.828, "c": 14.386}, "sites": [["Ag", "2a", 0, 0, 0], ["Ag", "8l", 0, 0.2132, 0.3174], ["La", "2d", 0.5, 0, 0.5], ["Se", "4h", 0, 0.271, 0.5], ["Se", "4j", 0.5, 0, 0.2866]], "relaxed_in": "r²SCAN", "starting_structure": "a calculated one from the Alexandria database"}, "values": {"unscreened_plasma_energy_of_free_electrons_eV": null, "polarisation_of_plasmon_and_onset": "none, as they are those of the mean ε", "lowest_plasmon_eV": null, "interband_onset_eV": null, "reflectance_percent": {"450 nm": 32, "550 nm": 29, "633 nm": 28, "650 nm": 28}, "permittivity_at_633_nm": {"ε1": 9.6, "ε2": 3.2}, "interband_ε2": {"0.5 eV": 2.3, "0.75 eV": 2.5, "1 eV": 2.7, "1.25 eV": 2.8, "1.5 eV": 2.9, "2 eV": 3.2, "3 eV": 6.9, "5 eV": 6.9}, "colour_CIELAB": {"L*": 61, "a*": 0, "b*": -4, "C*": 4}, "sunlight_absorbed_by_an_opaque_piece_percent": 71, "daylight_through_a_10_nm_film_percent": 58, "width_of_hyperbolic_range_eV": 0.0, "absorption_of_a_small_sphere_in_water_um2_per_um3": {"400 to 700 nm": 6.1, "700 to 1350 nm": 2.3}, "mean_interband_ε2_from_800_to_2500_nm": 2.6}, "ground_state": {"method": "r²SCAN", "program": "dft", "energy_above_hull_meV_per_atom": 52, "magnetic_order": "none"}, "notes_on_the_results": {"notes": ["In this method it is a semimetal, whose few free carriers depend on how the Fermi level is smeared. Their plasma energy comes out about 0.2 eV (0.3 along a, 0.1 along b and 0.1 along c), which is too rough to count as a value, and the plasmon gets none either.", "Up to 8 eV, the mean ε₂ of the transitions between bands has local peaks of 9.9 at 3.9 eV and 7.8 at 5.6 eV. It is already over 1 at 0.3 eV, the lowest energy that is looked at, so no onset is given.", "The absorption of a small sphere of it in water has no strong, clear peak between 0.5 and 5 eV, but rises to 42 μm² per μm³ by 5 eV. The sphere's plasmon needs ε₁ near −3.5 and a small ε₂.", "From 6.18 eV to 7.03 eV, ε₁ is negative for one polarisation and positive for another, and that is the widest of several such stretches. But to count as hyperbolic it has to be larger in size than ε₂ in both, and no such range is 0.05 eV wide. Within that stretch it comes nearest at 6.52 eV, where ε is −0.68 + 6.9i along a, 0.14 + 5.7i along b and 0.61 + 6.1i along c."]}, "run_times": {"this_property": ["r²SCAN single point with independent-particle optics (10 atoms, 240 k-points, 80 empty bands): 59 min on 4 vCPUs (AMD EPYC)."]}}